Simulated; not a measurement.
{"formula": "LiCuVO4", "space_group": "Imma", "property": "the electronic and static permittivities, Born charges and optical vibrations at Γ", "method": {"name": "the dielectric response, starting from the crystal as relaxed in r²SCAN+D3", "program": "our DFT code", "run_in": "r²SCAN+D3, with HSE06's ε∞", "as_run": ["Our DFT code calculated the vibrations at Γ and the Born charges in r²SCAN+D3, from the forces and the Berry phases with atoms moved, for the relaxed crystal, in its magnetic order and averaged over that order's domains. Perturbation theory here doesn't take that functional with spin, so the electronic permittivity is HSE06's, on the same structure. In our tests HSE06's electronic permittivity was 5% below the measured one in MnO, and 7 to 25% below PBEsol+U's in four oxides."], "by_quantity": ["birefringence: HSE06, on the structure from r²SCAN+D3, of the electrons alone, at long wavelengths; in size", "electronic permittivity: HSE06, on the structure from r²SCAN+D3", "refractive index: HSE06, on the structure from r²SCAN+D3, of the electrons alone, at long wavelengths"], "in_general": "Perturbation theory gives the electronic permittivity and, except in most magnets, the Born charges. Where it can't take the ground state's functional, another stands in. Harmonic vibrations give the ions' part. Against measurements, r²SCAN's electronic permittivity was typically 5% off (HSE06's 2%), at worst 31% high or 66% low, and the top frequency 3%. Across 120 crystals, r²SCAN's static permittivity was typically 4% off below 20, and 21% above. Our DFT code gives the electrons' response and force constants. A repeat uses VASP. Our own scripts take slopes where runs give only forces or Berry phases, impose symmetry and sum rules, find the modes, and apply Gonze and Lee's formulas."}, "notes": ["Our DFT code calculated the vibrations at Γ and the Born charges in r²SCAN+D3, from the forces and the Berry phases with atoms moved, for the relaxed crystal, in its magnetic order and averaged over that order's domains. Perturbation theory here doesn't take that functional with spin, so the electronic permittivity is HSE06's, on the same structure. In our tests HSE06's electronic permittivity was 5% below the measured one in MnO, and 7 to 25% below PBEsol+U's in four oxides."], "structure": {"cell": {"a": 5.629, "b": 5.724, "c": 8.646}, "sites": [["Li", "4c", 0.25, 0.25, 0.25], ["Cu", "4a", 0, 0, 0], ["V", "4e", 0, 0.25, 0.6162], ["O", "8h", 0, 0.0132, 0.7283], ["O", "8i", 0.2369, 0.25, 0.0004]], "relaxed_in": "r²SCAN+D3", "starting_structure": "a measured one from the Crystallography Open Database"}, "values": {"electronic_permittivity": "4.28 (in HSE06, on the structure from r²SCAN+D3)", "static_permittivity": 11.1, "refractive_index": "2.07 (in HSE06, on the structure from r²SCAN+D3)", "birefringence": "0.209 (in HSE06, on the structure from r²SCAN+D3)", "lowest_optical_vibration_at_Γ_in_cm⁻¹": "112 (in r²SCAN+D3)", "highest_vibration_at_Γ_without_the_longitudinal_shift_in_cm⁻¹": "889 (in r²SCAN+D3)", "highest_vibration_at_Γ_with_the_longitudinal_shift_in_cm⁻¹": 967}, "notes_on_the_results": {"notes": ["Electronic permittivity ε∞, with the ions held: 4.76 along a, 4.19 along b and 3.89 along c, with a mean of 4.28. Well below the gap and above the vibrations, the mean gives a refractive index of 2.070, and the birefringence is 0.209.", "Born charges in e, as means over directions: Li +1.34 (principal values +0.89, +1.49 and +1.66), Cu +2.14 (principal values +1.30, +2.43 and +2.70), V +3.91 (principal values +3.35, +3.35 and +5.03), O1 −1.63 (principal values −2.98, −0.97 and −0.93), O2 −2.07 (principal values −3.94, −1.37 and −0.91).", "Static permittivity, with the ions free and the cell held: 10.8 along a, 9.66 along b and 13.0 along c, with a mean of 11.1. Of the 6.85 that the ions add to the mean, 1.43 comes from the vibration at 154 cm⁻¹ (kinetic energy 61% Cu, 19% O and 17% V), 1.24 from that at 642 cm⁻¹ (67% O and 32% V) and 1.15 from that at 297 cm⁻¹ (65% Li, 18% O and 15% Cu). The polar vibrations' mean frequency, weighted by what each adds and taken over inverse squares, is 259 cm⁻¹.", "Optical vibrations at Γ, without the longitudinal shift, run from 112 to 889 cm⁻¹, and number 39. The lowest one's kinetic energy is 97% Cu, and the highest one's 86% O and 14% V. With the field that a long polar wave brings, the highest frequency in any direction is 967 cm⁻¹, and that vibration's kinetic energy is 67% O and 32% V.", "For comparison, the crystal was relaxed again and calculated wholly in PBEsol, with a U of 7 eV on Cu and 2.4 eV on V, without dispersion forces. Its volume there is 1.9% larger. That gives a mean electronic permittivity of 5.06 and a static one of 13.1, with the lowest vibration at 102 cm⁻¹."]}, "run_times": {"this_calculation": ["Our DFT code, r²SCAN+D3 finite-difference Γ-point phonons with their ground state (28 atoms, 98 k-points, spin-polarised): 1.8 h on 16 vCPUs (AMD EPYC).", "Our DFT code, r²SCAN+D3 single point with Berry-phase polarisation, 51 runs (28 atoms, 7×7×7 k-mesh, spin-polarised): 3.8 to 16 min each on 16 vCPUs, summing to 6.3 h.", "Our DFT code, HSE06 single point (28 atoms, 32 k-points, spin-polarised): 1.7 min on 16 vCPUs (AMD EPYC).", "Our DFT code, HSE06 DFPT permittivity and Born charges with their ground state (28 atoms, 32 k-points, spin-polarised): 25 min on 32 vCPUs (AMD EPYC).", "Our DFT code, PBEsol+U single point, 2 runs (28 atoms, 32 k-points, spin-polarised): 16 to 22 s each on 4 vCPUs (AMD EPYC).", "Our DFT code, PBEsol+U single point (28 atoms, 160 k-points, spin-polarised): 17 s on 16 vCPUs (AMD EPYC).", "Our DFT code, PBEsol+U search for the lowest filling of the orbitals (28 atoms, 15 k-points, spin-polarised, light settings): 36 s on 4 vCPUs (AMD EPYC).", "Our DFT code, PBEsol+U relaxation (28 atoms, 32 k-points, spin-polarised, 7 steps): 19 s on 16 vCPUs (AMD EPYC).", "Our DFT code, PBEsol+U single point with band energies, 2 runs (28 atoms, 160 k-points, spin-polarised): 21 s (bands at 25 k-points) and 50 s (bands at 80 k-points) on 16 vCPUs.", "Our DFT code, PBEsol+U DFPT Γ-point phonons, permittivity and Born charges with their ground state (28 atoms, 64 k-points, 64-point k-mesh for the field's response in a reduced basis, spin-polarised): 1.8 h on 16 vCPUs (AMD EPYC).", "Together these used 172 vCPU-hours."]}}